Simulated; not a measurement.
{"formula": "AgAuZnAl", "space_group": "F-43m", "property": "Mössbauer parameters", "of": {"nucleus": "197Au"}, "method": {"name": "r²SCAN", "program": "dft", "known_error": "In our tests on ten salts, and no alloy, its splittings missed the measured ones by 0.4 mm/s on average, and by as much where they were small."}, "notes": ["The parameters are for atoms at rest. They are calculated with harder PAW data than usual. Velocities are for the γ ray of 77.3 keV.", "The line was fitted to shifts from −1.47 to +2.45 mm/s, so one outside that range may be further off.", "The values leave out spin–orbit coupling."], "structure": {"cell": {"a": 6.31}, "sites": [["Ag", "4a", 0, 0, 0], ["Au", "4b", 0.5, 0.5, 0.5], ["Zn", "4c", 0.25, 0.25, 0.25], ["Al", "4d", 0.75, 0.75, 0.75]], "relaxed_in": "r²SCAN", "starting_structure": "a calculated one from the Alexandria database"}, "values": {"sites": {"Au": {"isomer_shift_mm_per_s": null, "quadrupole_splitting_mm_per_s": 0}}}, "ground_state": {"method": "r²SCAN", "program": "dft", "energy_above_hull_meV_per_atom": 89, "magnetic_order": "none"}, "notes_on_the_results": {"notes": ["At Au the isomer shift comes out as +3.03 mm/s.", "By Löwdin's projections, Au's d orbitals hold 9.66 electrons. These counts move charge from anions to cations, so they compare only between sites with like neighbours, and to about 0.03 electron.", "The isomer shift is against a source in Pt, from the density at the nucleus by a straight line that is fitted to the measured shifts of 12 sites. It misses those by nearly a fifth of their range, so the shift isn't given as a value."]}, "run_times": {"this_property": ["r²SCAN single point with electric field gradients, 2 runs (4 atoms, 800 eV cutoff): 28 s (18×18×18 k-mesh) and 60 s (25×25×25 k-mesh) on 4 vCPUs (AMD EPYC).", "r²SCAN single point (4 atoms, 15×15×15 k-mesh): 11 s on 4 vCPUs (AMD EPYC).", "Together these used 6.6 vCPU-minutes."]}}